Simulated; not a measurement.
{"formula": "Ba4InP4", "space_group": "P4_2/nmc", "property": "relaxed structure and formation energy", "method": {"name": "r²SCAN+rVV10", "program": "dft", "known_error": "On compounds with a large volume per atom in our tests, it missed measured formation enthalpies by 0.06 eV per atom and volumes by 1.7% on average. Its competing phases and elements may have used any of our builds. Put on one zero, their energies agreed within 0.13 meV per atom in nine of ten, but about one magnetic run in fifty ended in another state."}, "notes": ["The hull is built from a list of measured and predicted phases of these elements, in the same method. Most of those were relaxed by a learned potential and then loosely by DFT, which in a few left the potential's cell as it was.", "The states at the Fermi level are averaged over about 0.1 eV.", "The formation energy is relative to bcc Ba, fcc In and black P (measured enthalpies usually start from red P or else from white P, which lies higher).", "Our list of phases has no other structure of this formula, so none was compared."], "structure": {"origin_choice": 2, "cell": {"a": 9.297, "c": 6.829}, "sites": [["Ba", "8g", 0.25, 0.0202, 0.5662], ["In", "2a", 0.75, 0.25, 0.75], ["P", "8g", 0.25, 0.5188, 0.0418]], "relaxed_in": "r²SCAN+rVV10", "before_relaxation": {"source": "a guess, made by putting other elements into a known structure and scaling its cell", "space_group": "P4_2/nmc", "origin_choice": 2, "cell": {"a": 9.383, "c": 6.771}, "sites": [["Ba", "8g", 0.25, 0.0129, 0.5483], ["In", "2a", 0.75, 0.25, 0.75], ["P", "8g", 0.25, 0.5089, 0.0329]]}}, "values": {"formation_energy_eV_per_atom": -1.063, "energy_above_hull_meV_per_atom": 117, "cohesive_energy_eV_per_atom": 3.92, "band_gap_eV": 0.0, "states_at_fermi_level_per_eV_per_atom": 0.87, "unenhanced_sommerfeld_coefficient_mJ_per_K2_per_mol_of_atoms": 2.06, "density_g_per_cm3": 4.43, "volume_Å3_per_atom": 32.8, "magnetic_order": "none", "dimensions_of_bonding": 3, "is_polar": false, "nearest_neighbours_Å": {"In–P": 2.58, "Ba–P": 3.27}, "neighbours": {"Ba": "6 P at 3.27 to 3.60 Å and 1 In at 3.31 Å [BaP₆ octahedron, uneven bonds, angles 73 to 99°]", "In": "4 P at 2.58 Å and 4 Ba at 3.31 Å [InP₄ tetrahedron]", "P": "1 In at 2.58 Å and 6 Ba at 3.27 to 3.60 Å"}, "lowest_mixture_of_other_formulas": [{"formula": "Ba3InP3", "space_group": "Pnma", "share_of_atoms": 0.778, "formation_energy_eV_per_atom": -1.162, "structure_is_by_analogy": true}, {"formula": "Ba5P4", "space_group": "Cmce", "share_of_atoms": 0.125, "formation_energy_eV_per_atom": -1.291, "structure_is_from": "the Materials Project"}, {"formula": "Ba3P4", "space_group": "Fdd2", "share_of_atoms": 0.097, "formation_energy_eV_per_atom": -1.186, "structure_is_from": "the Materials Project"}], "energy_above_that_mixture_meV_per_atom": 117}, "notes_on_the_results": {"notes": ["DFT reaches this structure both by itself and after a learned potential has taken the relaxation's first steps. No distortion of lower symmetry was looked for, except any that an order of spins or orbitals brings, so the crystal may be unstable against one.", "Through its 6 P, Ba shares a face with 1 In, edges with 12 Ba, and corners with 6 Ba (Ba–P–Ba 167 to 168°) and 3 In. Through its 4 P, In shares faces with 4 Ba, and corners with 12 Ba.", "No lower state came from starting with parallel or opposed spins."]}, "run_times": {"relaxation_and_ground_state": ["The learned potential PET-MAD, first guess at the structure, which DFT may not use (18 atoms): 14 s on 4 vCPUs (AMD EPYC).", "r²SCAN+rVV10 single point, 3 runs (18 atoms): from 11 s (54 k-points, light settings) to 32 s (16 k-points, spin-polarised) on 4 vCPUs (AMD EPYC), summing to 74 s.", "r²SCAN+rVV10 single point, 8 runs (18 atoms): from 12 s (54 k-points, spin-polarised, light settings) to 28 s (160 k-points) on 16 vCPUs (AMD EPYC), summing to 2.4 min.", "r²SCAN+rVV10 relaxation, 2 runs (18 atoms, 4 steps): 10 s (24 k-points) and 14 s (72 k-points) on 16 vCPUs (AMD EPYC).", "r²SCAN+rVV10 single point with band energies (18 atoms, 72 k-points, bands at 66 k-points): 20 s on 16 vCPUs (AMD EPYC).", "Together these used 56 vCPU-minutes."]}}